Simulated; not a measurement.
{"formula": "CaPd2Si", "space_group": "Pnma", "property": "orbital make-up of the electronic states", "method": {"name": "r²SCAN, with Löwdin's projections of the states", "program": "our DFT code", "known_error": "In our tests on 61 crystals, our DFT code and VASP agreed within 0.05 eV on a centre and 1 point on a share nine times in ten, but another choice of orbitals often changes a share by 10 to 60% of itself, and typically moves a centre by 0.1 eV, or by 0.3 for an early metal's d and 0.7 for a metal's p."}, "notes": ["Our DFT code projects the states on free atoms' orbitals, made orthogonal by Löwdin's method, and our own script averages over energy, so counts and shares are approximate.", "A shell's centre is the mean energy of the middle 80% of its filled states, over all its element's atoms, and its marks are the means around their 10% and 90% points. Its count includes its share of the bonds, so a formally empty shell has one too.", "Energies are from the Fermi level, and states are counted down to −12 eV, or −17 for Si 3p. A shell may have gaps between its marks, so its centre is a mean and needn't be a level. Weight in a distant band can pull a mark far out, and the centre too.", "Densities of states are of both spins, and are converged to about 5%, except beside narrow peaks and in dips. Those at the Fermi level are averaged over about 0.1 eV, so beside a steep edge they take in its tail.", "The rest of the states lies in shells that aren't named, such as most elements' outer s, or in no orbital, as between the atoms. Most metals' empty p shells aren't projected on, so their neighbours' counts and shares take in part of that weight.", "The empty d shell of Ca is projected on for the shares, and not for the counts.", "The d shell of Ca is wide enough to take in part of the neighbours' states, so its weight at the Fermi level can be too high."], "structure": {"cell": {"a": 7.424, "b": 6.87, "c": 5.538}, "sites": [["Ca", "4c", 0.0241, 0.25, 0.1302], ["Pd", "8d", 0.1678, 0.0532, 0.6047], ["Si", "4c", 0.3745, 0.25, 0.869]], "relaxed_in": "r²SCAN", "starting_structure": "a calculated one from the Open Quantum Materials Database"}, "values": {"filled_shells": {"Pd 4d": {"electrons_per_atom": 9.4, "centre_eV": -3.32, "lower_mark_eV": -4.9, "upper_mark_eV": -1.9}, "Si 3p": {"electrons_per_atom": 3.2, "centre_eV": -3.25, "lower_mark_eV": -5.5, "upper_mark_eV": -0.5}}, "states_at_the_fermi_level_per_eV_per_atom": 0.36, "mean_states_per_eV_per_atom_in_ranges_from_the_fermi_level": {"−1.5 to 0 eV": 0.42, "−0.3 to 0 eV": 0.38, "0 to 0.3 eV": 0.34, "0 to 1.5 eV": 0.34}, "shares_at_the_fermi_level_percent": {"Si 3p": 36, "Pd 4d": 28, "Ca 3d": 17, "the rest": 20}, "states_at_the_fermi_level_per_eV_per_atom_of_its_element": {"Ca 3d": 0.25, "Pd 4d": 0.2, "Si 3p": 0.52}}, "ground_state": {"method": "r²SCAN", "program": "our DFT code", "energy_above_hull_meV_per_atom": 0, "magnetic_order": "none"}, "notes_on_the_results": {"notes": ["Within 1.5 eV of the Fermi level the density of states, per eV and atom and averaged over about 0.1 eV, is highest (0.64) at the lower end of that range. Within 1.5 eV of the Fermi level it is lowest (0.27) at +0.45 eV."]}, "run_times": {"this_property": ["Our DFT code, r²SCAN single point with density of states, 2 runs (16 atoms, 175 k-points, 1,080-point k-mesh for the density of states): 34 to 44 s each on 16 vCPUs (AMD EPYC).", "Of these, the runs added for the analysis of the shells (methods run: r²SCAN) used 12 vCPU-minutes.", "Of these, the runs added for the analysis of the Fermi level (methods run: r²SCAN) used 9.1 vCPU-minutes.", "A calculation may also rest on runs that weren't added for it."]}}